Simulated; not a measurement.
{"formula": "BaMnSe2", "space_group": "P2_1/c", "property": "band gap and magnetic moments under pressure", "method": {"name": "r²SCAN+rVV10, from cells of slightly less and more volume with the shape and atoms relaxed, at 0 K", "program": "dft", "known_error": "In our tests of r²SCAN on nine mostly stiff crystals without moments, the gap's dE/d ln V was on average 1.0 eV from the measured one and its dE/dP 7 meV per GPa, though a soft crystal's error per GPa can be many times that, and those tests say nothing of a magnet's slopes."}, "notes": ["The remaining notes are on the crystal's structure and ground state.", "Without a U, the gap in r²SCAN+rVV10 of a compound with moments on an open d shell can be several times too narrow.", "r²SCAN+rVV10 can choose the wrong magnetic order, or give one to a crystal that really has none."], "structure": {"cell": {"a": 7.97, "b": 7.75, "c": 8.076, "beta": 97.3}, "sites": [["Ba", "4e", 0.1549, 0.0706, 0.2726], ["Mn", "4e", 0.4005, 0.6775, 0.1094], ["Se", "4e", 0.1064, 0.7423, 0.513], ["Se", "4e", 0.4405, 0.1528, 0.653]], "relaxed_in": "r²SCAN+rVV10", "starting_structure": "a calculated one from the Alexandria database"}, "values": {"gap_slope_with_pressure_meV_per_GPa": null, "gap_slope_with_log_volume_eV": null, "least_direct_gap_slope_with_log_volume_eV": 1.47, "log_moment_slope_with_log_volume": 0.1, "hydrostatic_bulk_modulus_GPa": 35.0}, "ground_state": {"method": "r²SCAN+rVV10", "program": "dft", "energy_above_hull_meV_per_atom": 88, "band_gap_eV": 2.51, "magnetic_order": "antiferromagnetic"}, "notes_on_the_results": {"notes": ["With 2% less and more volume (steps of 0.02 in ln V), and the shape and atoms relaxed, in the same magnetic order, the pressure changes by +0.70 and −0.70 GPa, which is a bulk modulus of 35.0 GPa. Each 1% of volume changes a by 0.51%, b by 0.09% and c by 0.48%, and the angles too.", "The r²SCAN+rVV10 gap changes by −33 meV when squeezed and by +25 meV when stretched. Those make no single slope, as the bottom of the conduction bands moves to another k-point when squeezed. The squeezed side alone gives a dE/d ln V of 1.66 eV and the stretched side 1.23, and neither counts as a result.", "The least direct gap changes by −30 meV when squeezed and by +29 meV when stretched, so its dE/d ln V is 1.47 eV and its dE/dP is −42.0 meV per GPa.", "The integral of the spin density's size, which is 1.20 μB per atom, changes by −0.20% when squeezed and by +0.20% when stretched, so d ln m/d ln V is 0.10."]}, "run_times": {"this_property": ["r²SCAN+rVV10 relaxation in a fixed cell, 9 runs (32 atoms, 40 k-points, spin-polarised): from 40 s to 2.6 min (both of those: 4 steps) on 16 vCPUs, summing to 14 min.", "r²SCAN+rVV10 single point with band energies, 3 runs (32 atoms, 40 k-points, bands at 38 k-points, spin-polarised): 98 s to 2.9 min each on 16 vCPUs (Intel Xeon), summing to 6.3 min.", "Together these used 5.5 vCPU-hours."]}}